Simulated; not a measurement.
{"what": "The least recoil energy that knocks HfF₃ off a surface, as in sputtering and in the ion step of plasma atomic layer etching", "surface": "bare amorphous HfO₂, then modified (O replaced by 2 F: 3 in the cell, or 2.5 per nm²)", "kick": "It's given to the group HfF₃, led by its Hf, with ligands that it shared with its neighbours, along the outward normal. All its atoms get the same velocity, whereas a real collision usually hits one. Of a recoil of the Hf alone, only 76% would be the motion of the group as a whole, so its threshold could be quite different.", "series": "Other records change the material, its ending, the modifier, its coverage, the kicked atoms or the angle.", "method": "Born–Oppenheimer molecular dynamics in plane-wave PAW DFT, with r²SCAN in VASP, a cutoff of 400 eV and no dipole correction. It has Γ alone, Gaussian smearing of 0.08 eV, whose free energy it follows, and the PAW files F, H, Hf_pv and O.", "search": "The kicked atoms are given one common velocity, and the rest start still, at 0 K. Velocity Verlet moves them on VASP's forces, with no thermostat and a time step that keeps each move under about 0.1 Å. As bonds stretch, the electrons are solved again from spin-polarised starts, and a lower state is taken. A trial near the threshold then goes back to about where that state became the lower. The energy that it still gains is added to the outward motion of the kicked atoms and their ligands. A trial ends once the leading atom has turned back, or has come clear, with whatever it carries, by 2.5 Å more than the covalent radii's sum and at least 4 Å, or by 0.8 Å less once it's over the whole slab and pulled by under 0.2 eV/Å. One that does neither in 1.6 ps or 700 steps, or that nears the slab's next image, counts as not leaving. One that is clear counts as leaving if it has energy to spare. That is its kinetic energy along the normal, less the binding that remains and the numerical drift of the total energy, of which a hot molecule, or one with atoms that weren't kicked, is charged only its rise's share. The binding comes from the slab and the fragment calculated apart, each neutral and as it stands. Kicks are tried until one that takes it off and one that doesn't lie within 6%. That assumes that a stronger kick never does less, which can fail where the atom runs into others or can take them with it. Where that seemed likely, a weaker kick was tried too.", "limits": "This is one site and one direction, and counts only the first flight. What leaves is taken to be neutral, and the electrons stay in their lowest state that was found. Their total spin is free to change, which a real flight may be too quick for, and would then cost more. There are no vibrations, which would spread the threshold, and no spin–orbit coupling, which would lower it for a heavy open-shell atom. It isn't the ion energy at which sputtering begins, since an ion passes on only part of its energy, and that has to be turned outwards.", "check_against_measurements": "Three thresholds in r²SCAN were checked against electron-beam damage. A threshold's largest part is the energy to free an atom, which was checked by 24 elements' cohesive energies, without zero-point or spin–orbit terms. In r²SCAN those are a mean of 0.36 eV (6%) off, and the differences between elements 0.51 eV (25%), of which 94% have the right sign. The three thresholds meet the marks that were set beforehand, and those differences miss theirs, of 20%. Neither check has a surface of this sort, so it's unchecked.", "slab": "Hf₂₈F₆H₆O₅₆, over 119 Å². The slab was cut from a glass that the learned potential PET-MAD-S 1.6 quenched from the melt, and that r²SCAN+rVV10 relaxed to zero stress. Its lower part is held, and carries three split water molecules. That potential placed the water, and annealed the slab, and r²SCAN+rVV10 then chose among several forms. Of the surface before its modification: This is one patch of 1.2 nm² of one glass, whose sites differ from each other and from other patches'. The modified layer is the lowest, in r²SCAN+rVV10 in our DFT code, of those that learned potentials proposed after 6,111 trial structures. A plasma leaves a layer that is less ordered, and often thicker. Its lattice is r²SCAN+rVV10's, from our DFT code. Its free atoms were relaxed in r²SCAN in VASP, to a largest force of 0.04 eV/Å.", "threshold_in_r²SCAN": {"eV": 16.7, "between_eV": [16.29, 17.19], "found": "where the spare energy vanishes, by interpolation", "the_Hf_leaves_just_above_it_as": "HfF₃", "ratio_to_the_frozen_removal_energy": 1.31}, "the_kicked_atoms": {"about": "In r²SCAN, before the kick. Bonds are judged by distance, up to 1.25 times the covalent radii's sum, but none is counted between a compound's cations, and only one for an H on a non-metal. Bader's charges scatter by about 0.1 e between like atoms.", "kicked_mass_Da": 235.5, "depth_of_the_Hf_under_the_highest_atom_Å": 1.83, "bonds_to_the_rest_Å": {"Hf–O": [1.94, 1.98], "F–Hf": [2.09, 2.18]}, "bonds_within_the_group_Å": {"Hf–F": [1.9, 2.05, 2.15]}, "Bader_charges_e": {"the_kicked_Hf": 2.66, "the_whole_group": 0.47, "mean_of_the_atoms_that_hold_it": {"Hf": 2.66, "O": -1.27}}, "the_slab's_gap_on_these_k_points_eV": 4.36}, "frozen_removal_energy": {"about": "The energy to take the kicked atoms far away with every atom frozen, theirs and the slab's, as single points on the r²SCAN structure. The slab and the free atoms are each neutral, and each the lowest that a few starting spins led to. The other methods start from r²SCAN's electronic states, and only rVV10 has long-range dispersion. Nothing relaxes, so it's more than a desorption energy.", "eV": {"r²SCAN": 12.74, "r²SCAN+rVV10": 13.12, "PBEsol": 12.32, "RPBE": 10.54, "HSE06": 12.64}, "the_methods": "agree that it costs energy", "spread_eV": 2.57, "spread_%_of_r²SCAN's": 20.2, "moments_in_r²SCAN_μB": {"free HfF₃": 1, "the slab that is left": 1.0}}, "trials_in_r²SCAN": [{"kick_eV": 16.29, "outcome": "HfF₃ comes clear, but would fall back", "after_fs": 315, "steps_calculated": 121, "highest_rise_of_the_group's_centre_Å": 4.5, "binding_that_remains_eV": 0.31, "spare_eV": -0.25, "gained_by_changes_of_spin_state_eV": 0.04, "drift_of_the_total_energy_%_of_the_kick": 3.3}, {"kick_eV": 17.19, "outcome": "HfF₃ leaves", "after_fs": 255, "steps_calculated": 97, "highest_rise_of_the_group's_centre_Å": 4.65, "binding_that_remains_eV": 0.44, "spare_eV": 0.29, "gained_by_changes_of_spin_state_eV": 0.01, "drift_of_the_total_energy_%_of_the_kick": 3.0}, {"kick_eV": 18.14, "outcome": "HfF₃ leaves", "after_fs": 232, "steps_calculated": 91, "highest_rise_of_the_group's_centre_Å": 4.78, "kinetic_energy_along_the_normal_eV": 1.81, "binding_that_remains_eV": 0.48, "spare_eV": 1.04, "gained_by_changes_of_spin_state_eV": 0.02, "drift_of_the_total_energy_%_of_the_kick": 2.7}], "the_slowest_flight_that_left": {"about": "In r²SCAN, after the kick of 17.19 eV. The rise, the kinetic energy and the pull are along the normal, for the centre of mass of the kicked atoms with any ligands that hung on them, less any that have broken away. Their moment is that within the PAW spheres, which hold only part of it.", "columns": ["fs", "rise_Å", "kinetic_energy_eV", "the_cell's_potential_energy_eV", "pull_back_eV_per_Å", "moment_μB"], "rows": [[14.92, 0.55, 15.01, 1.85, 6.18, 0.0], [30.15, 1.05, 11.77, 4.12, 6.36, 0.0], [46.31, 1.52, 9.05, 6.28, 5.09, 0.0], [66.82, 2.04, 6.76, 8.12, 3.93, 0.0], [89.28, 2.53, 4.99, 9.13, 3.25, 0.0], [116.04, 3.03, 3.55, 10.38, 2.78, 0.0], [148.15, 3.52, 2.26, 11.95, 2.2, 0.0], [190.62, 4.02, 1.36, 12.21, 1.12, 0.13], [240.44, 4.51, 1.04, 12.62, 0.35, 0.27]], "hardest_pull_eV_per_Å": 6.56, "at_a_rise_of_Å": 0.8, "as_HfF₃_comes_clear": {"angle_from_the_normal_deg": 40, "kinetic_energy_of_its_sideways_motion_eV": 0.72, "kinetic_energy_of_its_rotation_and_vibration_eV": 1.14, "kinetic_energy_of_the_slab_eV": 2.04, "largest_move_of_an_atom_of_the_slab_Å": 3.22}}, "tests_of_the_method": {"The frozen removal energy in r²SCAN on a shifted 2×2 mesh": {"eV": 12.74, "difference_eV": -0.01, "difference_%": 0.0}, "The frozen removal energy in r²SCAN with harder or semicore PAW files at 600 eV": {"eV": 12.58, "difference_eV": -0.16, "difference_%": -1.2}}, "structure": {"about": "In Å, with atoms counted from 0.", "cell": [[11.045, 0.0, 0.0], [-0.301, 10.819, 0.0], [0.0, 0.0, 26.7]], "symbols": ["O", "O", "O", "Hf", "Hf", "O", "O", "O", "Hf", "O", "Hf", "Hf", "O", "O", "O", "O", "O", "Hf", "O", "Hf", "Hf", "O", "O", "O", "O", "O", "O", "Hf", "O", "O", "Hf", "O", "Hf", "Hf", "O", "Hf", "O", "O", "O", "Hf", "O", "H", "H", "O", "H", "H", "O", "H", "H", "O", "Hf", "O", "O", "O", "O", "O", "Hf", "Hf", "O", "O", "Hf", "O", "O", "Hf", "O", "O", "O", "O", "Hf", "O", "Hf", "O", "Hf", "O", "O", "O", "O", "Hf", "O", "Hf", "Hf", "Hf", "O", "O", "O", "Hf", "Hf", "O", "O", "O", "F", "F", "F", "F", "F", "F"], "positions": [[4.261, 1.958, 4.916], [9.528, 8.735, 4.066], [10.165, 4.413, 4.75], [1.026, 4.792, 4.981], [-0.088, 9.996, 4.558], [4.146, 7.474, 2.655], [6.901, 8.256, 4.61], [1.971, 3.436, 3.627], [3.057, 7.979, 4.209], [5.046, 4.194, 6.951], [2.333, 1.742, 4.914], [5.618, 2.347, 6.356], [9.872, 0.572, 5.287], [7.57, 2.533, 5.751], [1.544, 9.102, 3.87], [0.983, 5.385, 6.872], [2.018, 6.307, 4.3], [8.725, 8.243, 5.782], [9.403, 6.454, 6.39], [8.717, 4.309, 6.109], [5.617, 9.168, 6.042], [10.53, 9.066, 6.431], [4.279, 2.08, 8.061], [5.564, 0.263, 6.567], [1.72, 0.124, 5.932], [3.958, 7.954, 6.117], [6.887, 7.56, 6.973], [8.797, 1.012, 6.78], [7.66, 9.826, 6.836], [9.74, 2.813, 7.216], [-0.152, 6.857, 7.828], [7.726, 4.499, 7.956], [0.732, 10.249, 7.7], [0.517, 3.438, 7.92], [1.548, 3.061, 6.13], [6.206, 5.764, 7.69], [1.466, 8.172, 7.661], [6.846, 1.814, 8.203], [5.192, 9.052, 8.168], [3.387, 7.977, 8.179], [6.962, 5.309, 5.578], [6.879, 6.044, 4.958], [6.892, 8.544, 3.691], [1.034, 0.885, 3.479], [0.503, 1.544, 3.021], [2.618, 3.776, 3.006], [4.565, 9.685, 4.312], [4.377, 10.627, 4.22], [3.936, 6.808, 2.0], [4.178, 6.146, 8.344], [4.049, 3.958, 8.805], [9.397, 8.095, 8.837], [9.943, 0.193, 8.266], [10.317, 5.045, 8.627], [5.794, 4.369, 9.61], [2.76, 10.192, 8.589], [5.168, 0.325, 8.645], [7.378, 8.702, 8.742], [0.962, 1.496, 8.355], [3.822, 2.729, 10.546], [7.403, 3.173, 9.598], [-0.04, 3.142, 10.26], [0.423, 6.85, 9.932], [4.49, 5.273, 12.886], [6.767, 6.869, 9.401], [0.414, 9.902, 9.727], [4.448, 0.103, 10.543], [6.7, 10.452, 9.503], [10.741, 1.063, 9.997], [8.319, 4.722, 10.783], [10.312, 5.133, 10.61], [8.809, 1.764, 10.331], [2.225, 10.116, 10.746], [2.059, 4.048, 9.167], [6.414, 1.885, 10.937], [7.843, 8.671, 10.91], [3.002, 8.091, 10.233], [10.141, 8.605, 10.775], [6.106, 6.271, 12.518], [7.505, 6.596, 11.213], [7.503, 11.032, 11.165], [4.669, 1.597, 11.888], [1.546, 1.185, 11.034], [9.521, 10.501, 11.343], [0.869, 5.019, 11.831], [1.928, 3.306, 11.1], [1.937, 6.846, 11.383], [9.512, 6.822, 11.621], [0.982, 8.614, 11.841], [3.308, 5.176, 11.298], [3.062, 10.89, 12.637], [2.943, 2.794, 12.86], [4.062, 5.027, 14.721], [6.179, 11.005, 12.715], [3.18, 6.963, 13.06], [5.368, 3.419, 12.853]], "held_atoms": [0, 1, 2, 3, 4, 5, 6, 7, 8, 9, 10, 11, 12, 13, 14, 15, 16, 17, 18, 19, 20, 21, 22, 23, 24, 25, 26, 27, 28, 29, 30, 31, 32, 33, 34, 35, 36, 37, 38, 39, 40, 41, 42, 43, 44, 45, 46, 47, 48], "kicked_atoms": [63, 92, 95, 94], "direction_of_the_kick": [0, 0, 1], "moves_of_over_0.2_Å_by_the_end_of_the_trial_at_17.19_eV": {"O 54": [-0.1, -0.19, 0.05], "Hf 57": [-0.21, -0.23, 0.2], "Hf 63": [0.67, 1.0, 4.78], "O 64": [-0.13, -0.17, 0.12], "Hf 68": [-0.15, -0.17, 0.01], "O 69": [0.23, -0.11, 0.0], "Hf 70": [0.27, 0.01, 0.14], "O 78": [0.74, -0.3, 0.47], "Hf 79": [0.22, -0.16, 0.18], "Hf 81": [-0.16, -0.18, -0.11], "O 84": [0.46, -0.03, 0.0], "Hf 85": [-0.1, -0.21, -0.04], "Hf 86": [-0.09, 0.29, 0.57], "O 87": [0.18, -0.08, 0.26], "O 88": [-0.23, 0.18, 0.11], "O 89": [-0.87, 1.94, 2.42], "F 90": [-0.11, -0.19, -0.09], "F 91": [-0.01, -0.21, -0.11], "F 92": [2.42, 1.23, 1.6], "F 93": [0.07, -0.19, 0.21], "F 94": [2.86, 0.16, 5.98], "F 95": [-0.66, 1.07, 5.14]}}, "run_times": ["r²SCAN relaxation in VASP (96 atoms): 807 s on 16 vCPUs (Intel Xeon).", "single point in VASP (r²SCAN), 9 runs (92 to 96 atoms): 136 to 3,961 s each on 16 vCPUs (AMD EPYC, Intel Xeon).", "single points of a free atom or molecule in VASP, in several spin states (r²SCAN), 5 runs (4 atoms): 271 to 523 s each on 16 vCPUs (AMD EPYC, Intel Xeon).", "a leg of a r²SCAN trajectory in VASP, 16 runs (96 atoms): 2,430 to 8,465 s each on 16 vCPUs (AMD EPYC).", "single points in VASP (r²SCAN, r²SCAN+rVV10, PBEsol, RPBE), 2 runs (92 to 96 atoms): 314 to 892 s each on 16 vCPUs (AMD EPYC, Intel Xeon).", "single points of a free atom or molecule in VASP, in several spin states (r²SCAN, r²SCAN+rVV10, PBEsol, RPBE) (4 atoms): 320 s on 16 vCPUs (Intel Xeon).", "r²SCAN single point in VASP, with Bader's charges by critic2 (96 atoms): 147 s on 16 vCPUs (AMD EPYC).", "single points in VASP (r²SCAN, HSE06), 2 runs (92 to 96 atoms): 936 to 2,207 s each on 16 vCPUs (AMD EPYC).", "single points of a free atom or molecule in VASP, in several spin states (r²SCAN, HSE06) (4 atoms): 362 s on 16 vCPUs (AMD EPYC)."]}